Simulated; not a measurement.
{"formula": "HoSCl", "space_group": "Pmmn", "property": "electric field gradients and quadrupole couplings", "method": {"name": "r²SCAN+rVV10", "program": "our DFT code", "known_error": "In our tests on 74 crystals, 83 quadrupole couplings of various elements lay typically 10% from the measured ones, and within 25% four times in five, though small ones can be far off."}, "notes": ["The gradients are for atoms at rest. Vzz is the tensor's principal value of largest size. A coupling is the size of eQVzz/h, for the isotope's tabulated quadrupole moment Q (Stone, IAEA, INDC(NDS)-0833, 2021).", "Any hyperfine field from the 4f moments of Ho is left out.", "The remaining notes are on the crystal's structure and ground state.", "Ho is calculated as trivalent, with its 4f electrons held in the core, so their moment and levels are left out. Its PAW file is pslibrary's, regenerated with an added f projector that was set by agreement with VASP.", "The gap in r²SCAN+rVV10 is usually too narrow, but the 4f levels that are left out, above all Pr's and Tb's, can really lie inside a wide gap, and make the real one narrower still."], "caution": "Some of these results are doubtful; see the notes after them.", "values": {"sites": {"Ho": {"Vzz_1e21_V_per_m2": null}, "S": {"Vzz_1e21_V_per_m2": 0.87, "asymmetry": 0.99, "isotope": "33S", "quadrupole_coupling_size_MHz": 1.46, "highest_NQR_line_MHz": 0.837}, "Cl": {"Vzz_1e21_V_per_m2": -3.61, "asymmetry": 0.63, "Vzz_axis": "along b", "isotope": "35Cl", "quadrupole_coupling_size_MHz": 7.13, "highest_NQR_line_MHz": 3.8}}}, "structure": {"origin_choice": 2, "cell": {"a": 3.955, "b": 5.314, "c": 7.425}, "sites": [["Ho", "2a", 0.25, 0.25, 0.1546], ["S", "2b", 0.25, 0.75, 0.0979], ["Cl", "2b", 0.25, 0.75, 0.6097]], "relaxed_in": "r²SCAN+rVV10", "starting_structure": "a calculated one, made by putting other elements into a structure from the Materials Project or the Crystallography Open Database and relaxing it with the learned potential PET-OMat"}, "ground_state": {"method": "r²SCAN+rVV10", "program": "our DFT code", "energy_above_hull_meV_per_atom": 11, "magnetic_order_without_4f_moments": "none"}, "notes_on_the_results": {"notes": ["In 10²¹ V/m², Vzz comes out as −4.41 (asymmetry 0.48) at Ho. That isn't given as a value, since the 4f electrons are frozen as a round shell, which leaves out their own gradient.", "By Löwdin's projections, Cl's p orbital along the axis of Vzz holds 1.86 electrons, and the two across it 1.79 each on average. These counts move charge from anions to cations, so they compare only between sites with like neighbours, and to about 0.03 electron. In our tests an imbalance of under 0.2 electron followed the gradient poorly.", "Where the asymmetry is near 1, Vzz's sign and axis say little.", "The remaining notes are on the crystal's structure and ground state.", "The crystal lies 11 meV per atom above another structure of this formula, one built by analogy with a form of DySCl, in space group P2_1/c."]}, "run_times": {"this_property": ["Our DFT code, r²SCAN+rVV10 single point with electric field gradients (6 atoms, 240 k-points): 19 s on 4 vCPUs (Intel Xeon).", "Our DFT code, r²SCAN+rVV10 single point (6 atoms, 240 k-points): 23 s on 4 vCPUs (Intel Xeon).", "Together these used 2.8 vCPU-minutes."]}}